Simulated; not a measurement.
{"formula": "LaY3Te4", "space_group": "Cmmm", "property": "orbital make-up of the electronic states", "method": {"name": "r²SCAN+rVV10, with Löwdin's projections of the states", "program": "our DFT code", "known_error": "In our tests on 61 crystals, our DFT code and VASP agreed within 0.05 eV on a centre and 1 point on a share nine times in ten, but another choice of orbitals often changes a share by 10 to 60% of itself, and typically moves a centre by 0.1 eV, or by 0.3 for an early metal's d and 0.7 for a metal's p."}, "notes": ["Our DFT code projects the states on free atoms' orbitals, made orthogonal by Löwdin's method, and our own script averages over energy, so counts and shares are approximate.", "A shell's centre is the mean energy of the middle 80% of its filled states, over all its element's atoms, and its marks are the means around their 10% and 90% points. Its count includes its share of the bonds, so a formally empty shell has one too.", "Energies are from the Fermi level, and states are counted down to −12 eV, or −17 for La 5d, Y 4d, Te 5s and Te 5p. A shell may have gaps between its marks, so its centre is a mean and needn't be a level. Weight in a distant band can pull a mark far out, and the centre too.", "Densities of states are of both spins, and are converged to about 5%, except beside narrow peaks and in dips. Those at the Fermi level are averaged over about 0.1 eV, so beside a steep edge they take in its tail.", "The rest of the states lies in shells that aren't named, such as most elements' outer s, or in no orbital, as between the atoms. Most metals' empty p shells aren't projected on, so their neighbours' counts and shares take in part of that weight.", "The d shells of La and Y are wide enough to take in part of the neighbours' states, so their weight in the filled states and at the Fermi level can be too high.", "The f shell of La is empty in the free atom, so its count is mixed in from other states, and its weight in the filled states and at the Fermi level depends much on the projection.", "These states are calculated without spin–orbit coupling, which would split Te 5p."], "structure": {"cell": {"a": 8.824, "b": 12.443, "c": 4.387}, "sites": [["La", "2a", 0, 0, 0], ["Y", "2b", 0.5, 0, 0], ["Y", "4f", 0.25, 0.25, 0.5], ["Te", "4h", 0.2613, 0, 0.5], ["Te", "4i", 0, 0.2556, 0]], "relaxed_in": "r²SCAN+rVV10", "starting_structure": "a calculated one from the Alexandria database"}, "values": {"filled_shells": {"La 5d": {"electrons_per_atom": 2.3, "centre_eV": null, "lower_mark_eV": null, "upper_mark_eV": -0.3}, "La 4f": {"electrons_per_atom": 0.2, "centre_eV": -1.93, "lower_mark_eV": -4.6, "upper_mark_eV": -0.1}, "Y 4d": {"electrons_per_atom": 2.2, "centre_eV": null, "lower_mark_eV": null, "upper_mark_eV": -0.3}, "Te 5s": {"electrons_per_atom": 1.6, "centre_eV": -12.81, "lower_mark_eV": -13.2, "upper_mark_eV": -12.6}, "Te 5p": {"electrons_per_atom": 4.5, "centre_eV": -4.53, "lower_mark_eV": -5.7, "upper_mark_eV": -3.6}}, "states_at_the_fermi_level_per_eV_per_atom": 0.59, "mean_states_per_eV_per_atom_in_ranges_from_the_fermi_level": {"−1.5 to 0 eV": 0.32, "−0.3 to 0 eV": 0.53, "0 to 0.3 eV": 0.67, "0 to 1.5 eV": 1.29}, "shares_at_the_fermi_level_percent": {"Y 4d": 60, "La 5d": 19, "Te 5p": 7, "La 4f": 5, "Te 5s": 1, "the rest": 8}, "states_at_the_fermi_level_per_eV_per_atom_of_its_element": {"La 5d": 0.88, "La 4f": 0.26, "Y 4d": 0.94, "Te 5s": 0.008, "Te 5p": 0.079}}, "ground_state": {"method": "r²SCAN+rVV10", "program": "our DFT code", "energy_above_hull_meV_per_atom": 33, "magnetic_order": "none"}, "notes_on_the_results": {"notes": ["Part of La 5d lies far down, among the s bands, which pull its lower mark down to −9.2 eV, and can pull its centre too, which comes out at −3.32 eV, so neither is given as a value.", "Part of Y 4d lies far down, among the s bands, which pull its lower mark down to −9.0 eV, and can pull its centre too, which comes out at −3.27 eV, so neither is given as a value.", "Within 1.5 eV of the Fermi level the density of states, per eV and atom and averaged over about 0.1 eV, is highest (3.28) at the upper end of that range. Within 1.5 eV of the Fermi level it is lowest (0.11) at the lower end of that range."]}, "run_times": {"this_property": ["Our DFT code, r²SCAN+rVV10 single point with density of states (8 atoms, 200 k-points, 1,215-point k-mesh for the density of states): 26 s on 16 vCPUs (AMD EPYC)."]}}